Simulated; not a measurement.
{"guest": "Sb", "face": "IrSi(011)", "about": "Sb in place of Si, from the face inwards. That bears on whether it gathers at the face of a growing film of IrSi, or is buried in it. The face was cut from the crystal with a = 5.56, b = 3.29, c = 6.27 Å, with Si outermost.", "method": "Plane-wave PAW DFT in VASP 6.6.1, with its usual datasets at 450 eV. rev-vdW-DF2 made the structures, from the proposals of the learned potential PET-MAD. RPBE, BEEF-vdW and r²SCAN+rVV10 are single points on those, with all lengths scaled to each one's own lattice. The face is an ideal one, in a small cell with no other defect, and energies are electronic unless they say otherwise. The slab is Ir32Si32, 10.3 Å thick with its lowest 20 atoms held, in a cell of 0.79 nm² by 24.1 Å. Its k-mesh is 3×3 for structures and 4×4 shifted for energies, which are extrapolated from a Gaussian smearing of 0.2 eV, and have a dipole correction. The slab's runs have no spin, and each state was tested for a magnet from one start in rev-vdW-DF2. Against rev-vdW-DF2's, lengths are +0.6% in RPBE, +0.3% in BEEF-vdW, -0.5% in r²SCAN+rVV10. The guest is counted from SbH3 less 3/2 H2, in the gas, and the atom that it replaces from solid Si, which needn't be in equilibrium with this compound.", "search": "One Si atom was replaced in each of 4 of its planes. At each site, PET-MAD relaxed 32 starts up to 1.5 Å off the site, and DFT the lowest one or two that stayed within 2.4 Å of it and left the other atoms on theirs. Any structure in which whole planes of the film had slid was set aside, even if lower, since these values are for the unfaulted film. The guest may be lower between the atoms, on top of the face, or where a neighbour has filled the site, none of which is sought here, and nor is any barrier.", "known_errors": ["Our check against measurements, mostly quoted ones, had only lone atoms in pure metals, with no halogen and only two on a lattice site. It added the interstitials' zero-point energies. For the deepest H's energy against the enthalpy of solution in the bulk, in 14 cases (H), rev-vdW-DF2 was off by a mean 0.11 eV (24% of their mean size), and by 21% in the changes between them, which met our mark. The first figure is 42% in RPBE, 52% in BEEF-vdW and 23% in r²SCAN+rVV10. For the face's state against the deepest, beside the enthalpy of segregation, in 15 cases (C, S, Si and H), rev-vdW-DF2 was off by a mean 0.29 eV (23% of their mean size), and by 56% in the changes between them, which missed our mark. The first figure is 25% in RPBE, 25% in BEEF-vdW and 30% in r²SCAN+rVV10. Those on a lattice site were off by 0.70 eV (50%) and 0.75 eV (79%), against measurements that we had marked beforehand as weak.", "In random samples, the differences between a case's states and tops moved by a mean 0.01 eV (1% of their mean size) and at most 0.10 eV, in 174 cases, with two more k-points each way in rev-vdW-DF2. Lone atoms' formation energies then moved by a mean 0.01 eV (1% of their mean size) and at most 0.14 eV, in 171 cases. The Bader charges' grid wasn't tested.", "Our DFT code, a second code with its own datasets, differed on the energies between states and tops by a mean 0.02 eV (1% of their mean size) and at most 0.14 eV, in 122 cases, and in r²SCAN+rVV10 by a mean 0.02 eV (1% of their mean size) and at most 0.15 eV, in 122 cases. It didn't repeat the formation energies.", "On lattice sites, a larger slab moved those differences in rev-vdW-DF2 by a mean 0.11 eV (13% of their mean size) and at most 0.53 eV, in 18 cases, and the formation energies by a mean 0.09 eV (5% of their mean size) and at most 0.59 eV, in 20 cases.", "Between the atoms, a larger slab moved those differences in rev-vdW-DF2 by a mean 0.08 eV (4% of their mean size) and at most 0.37 eV, in 9 cases, and the formation energies by a mean 0.05 eV (4% of their mean size) and at most 0.20 eV, in 9 cases.", "With three times the starts, on the same potential, 1 of 119 states and 1 of 15 tops were new or over 0.05 eV lower."], "sites": [{"site_under_the_outermost_atoms_Å": 0.0, "the_guest_lies": "in the site", "formation_energy_eV": {"rev-vdW-DF2": -1.66, "RPBE": -1.14, "BEEF-vdW": -1.59, "r²SCAN+rVV10": -1.64, "range": "0.52 eV, 34% of their mean size", "signs": "agree"}, "energy_over_that_at_4.5_Å_eV": {"rev-vdW-DF2": -1.57, "RPBE": -1.55, "BEEF-vdW": -1.73, "r²SCAN+rVV10": -1.69, "range": "0.18 eV, 11% of their mean size", "signs": "agree"}, "in_rev-vdW-DF2": {"move_off_the_site_Å": 0.69, "height_over_the_clean_face's_outermost_atoms_Å": 0.67, "nearest_neighbours_Å": {"Ir": [2.72, 2.74, 2.79, 2.8], "Si": [2.94]}, "bader_charge_e": 0.49, "largest_move_of_a_film_atom_Å": 0.25, "it_and_its_neighbours_Å": "Sb 0.00 0.00 0.67; Ir -2.30 0.46 -0.71; Ir 2.32 0.52 -0.70; Ir 1.07 -2.01 -0.94; Ir -0.15 2.29 -0.94; Si -1.24 -1.55 -1.50"}}, {"site_under_the_outermost_atoms_Å": 1.5, "the_guest_lies": "in the site", "formation_energy_eV": {"rev-vdW-DF2": 0.07, "RPBE": 0.58, "BEEF-vdW": 0.25, "r²SCAN+rVV10": 0.21, "range": "0.51 eV, 184% of their mean size", "signs": "agree"}, "energy_over_that_at_4.5_Å_eV": {"rev-vdW-DF2": 0.16, "RPBE": 0.17, "BEEF-vdW": 0.11, "r²SCAN+rVV10": 0.16, "range": "0.06 eV, 40% of their mean size", "signs": "agree"}, "in_rev-vdW-DF2": {"move_off_the_site_Å": 0.25, "height_over_the_clean_face's_outermost_atoms_Å": -1.55, "nearest_neighbours_Å": {"Ir": [2.58, 2.59, 2.6, 2.6, 2.6, 2.7], "Si": [2.77, 2.99]}, "bader_charge_e": 0.77, "largest_move_of_a_film_atom_Å": 0.41, "it_and_its_neighbours_Å": "Sb 0.00 0.00 -1.55; Ir 0.90 -2.18 -0.51; Ir -0.13 2.42 -0.65; Ir 2.27 0.43 -0.37; Ir -0.54 -0.97 -3.90; Ir -2.33 0.49 -0.51; Ir 0.82 1.57 -3.58; Si -1.38 -1.65 0.20; Si -2.74 -0.56 -2.63"}}, {"site_under_the_outermost_atoms_Å": 2.7, "the_guest_lies": "in the site", "formation_energy_eV": {"rev-vdW-DF2": 0.04, "RPBE": 0.55, "BEEF-vdW": 0.23, "r²SCAN+rVV10": 0.18, "range": "0.51 eV, 204% of their mean size", "signs": "agree"}, "energy_over_that_at_4.5_Å_eV": {"rev-vdW-DF2": 0.14, "RPBE": 0.13, "BEEF-vdW": 0.08, "r²SCAN+rVV10": 0.13, "range": "0.06 eV, 50% of their mean size", "signs": "agree"}, "in_rev-vdW-DF2": {"move_off_the_site_Å": 0.2, "height_over_the_clean_face's_outermost_atoms_Å": -2.48, "nearest_neighbours_Å": {"Ir": [2.56, 2.59, 2.61, 2.64, 2.65, 2.67], "Si": [2.94, 3.01]}, "bader_charge_e": 0.91, "largest_move_of_a_film_atom_Å": 0.45, "it_and_its_neighbours_Å": "Sb 0.00 0.00 -2.48; Ir 0.54 1.08 -0.22; Ir -0.95 2.15 -3.57; Ir 0.23 -2.41 -3.46; Ir 2.35 -0.46 -3.59; Ir -0.79 -1.49 -0.44; Ir -2.29 -0.42 -3.78; Si 1.37 1.63 -4.49; Si 2.73 0.62 -1.38"}}, {"site_under_the_outermost_atoms_Å": 4.5, "the_guest_lies": "in the site", "formation_energy_eV": {"rev-vdW-DF2": -0.09, "RPBE": 0.41, "BEEF-vdW": 0.14, "r²SCAN+rVV10": 0.05, "range": "0.50 eV, 290% of their mean size", "signs": "differ"}, "in_rev-vdW-DF2": {"move_off_the_site_Å": 0.38, "height_over_the_clean_face's_outermost_atoms_Å": -4.45, "nearest_neighbours_Å": {"Ir": [2.56, 2.58, 2.61, 2.62, 2.68, 2.69], "Si": [2.91, 2.97]}, "bader_charge_e": 0.8, "largest_move_of_a_film_atom_Å": 0.55, "it_and_its_neighbours_Å": "Sb 0.00 0.00 -4.45; Ir -0.52 -0.93 -6.78; Ir 1.03 -2.12 -3.39; Ir -2.31 0.48 -3.33; Ir -0.21 2.44 -3.49; Ir 2.36 0.46 -3.25; Ir 0.84 1.61 -6.43; Si -1.35 -1.62 -2.44; Si -2.73 -0.52 -5.50"}}], "doubts": ["Some of these results are doubtful; see the notes after them."], "notes_on_the_results": {"doubts": ["The state at 1.5 Å isn't the lowest that was found. A structure with the guest over 2.4 Å from the site lies 0.28 eV lower, in rev-vdW-DF2 on the structures' mesh, and such structures weren't sought for themselves.", "The state at 4.5 Å has a whole plane of the film shifted sideways by 0.3 Å, so its energy may depend on the slab's size."]}, "run_times": ["rev-vdW-DF2 single points on a crystal at several volumes in VASP, 2 runs (2 to 8 atoms): 395 to 931 s each on 16 vCPUs (AMD EPYC).", "RPBE single points on a crystal at several volumes in VASP, 2 runs (2 to 8 atoms): 23 to 225 s each on 16 vCPUs (AMD EPYC).", "BEEF-vdW single points on a crystal at several volumes in VASP, 2 runs (2 to 8 atoms): 395 to 875 s each on 16 vCPUs (AMD EPYC).", "r²SCAN+rVV10 single points on a crystal at several volumes in VASP, 2 runs (2 to 8 atoms): 367 to 589 s each on 16 vCPUs (AMD EPYC).", "a search with the learned potential PET-MAD, 5 runs (64 atoms): 37 to 78 s each on 16 vCPUs (AMD EPYC, Intel Xeon).", "rev-vdW-DF2 relaxation of a slab in VASP, with the learned potential PET-MAD choosing the steps, 7 runs (64 atoms): 893 to 1,583 s each on 16 vCPUs (AMD EPYC, Intel Xeon).", "rev-vdW-DF2 single point on a slab in VASP, with Bader's charges by critic2, 5 runs (64 atoms): 466 to 684 s each on 16 vCPUs (AMD EPYC, Intel Xeon).", "RPBE, BEEF-vdW and r²SCAN+rVV10 single points on a slab in VASP, 5 runs (64 atoms): 1,729 to 3,039 s each on 16 vCPUs (AMD EPYC, Intel Xeon).", "rev-vdW-DF2 test for spin in VASP, 5 runs (64 atoms): 745 to 1,719 s each on 16 vCPUs (AMD EPYC).", "rev-vdW-DF2 relaxation of a molecule, and its single points in four functionals, in VASP, 2 runs (2 to 4 atoms): 132 to 213 s each on 16 vCPUs (AMD EPYC)."]}